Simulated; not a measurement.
{"formula": "LuNiF6", "space_group": "C2/m", "property": "a calculation that gave no result", "of": {"calculation": "magnetocrystalline anisotropy", "settings": {"functional": "r2SCAN", "self-consistent": false}}, "method": {"name": "magnetocrystalline anisotropy, for the crystal as relaxed in r²SCAN+U (U = 2.4 eV on Ni)", "program": "dft"}, "notes": ["The remaining notes are on the crystal's structure and ground state.", "In our tests on five chlorides and bromides, the gap in r²SCAN with a U was up to 1.5 eV too narrow. We have tested no fluoride, whose gap may be several eV too narrow.", "r²SCAN+U can choose the wrong magnetic order, or give one to a crystal that really has none.", "With a U, an order of the d orbitals can distort a crystal far more than it really does."], "caution": "The crystal's structure or ground state is in some doubt; see the notes after the results.", "structure": {"cell": {"a": 9.059, "b": 5.675, "c": 5.429, "beta": 123.92}, "sites": [["Lu", "2a", 0, 0, 0], ["Ni", "2d", 0, 0.5, 0.5], ["F", "4i", 0.2729, 0, 0.3861], ["F", "8j", 0.0547, 0.2625, 0.7869]], "relaxed_in": "r²SCAN+U (U = 2.4 eV on Ni)", "starting_structure": "a calculated one from the Alexandria database"}, "ground_state": {"method": "r²SCAN+U", "program": "dft", "energy_above_hull_meV_per_atom": 70, "magnetic_order": "ferromagnetic", "kind_of_order_is_decided_in_this_method": false}, "notes_on_the_results": {"notes": ["The anisotropy is not settled, since second variation couldn't be solved, and self-consistent runs alone aren't made for an order of so low a symmetry. The finest k-mesh has 125 points, with a smearing of 0.05 eV.", "The remaining notes are on the crystal's structure and ground state.", "The crystal's relaxation moved far from the starting structure.", "The crystal's relaxation began in space group Fm-3m with 8 atoms in the primitive cell, and didn't keep that symmetry.", "The magnetic order is undecided, since the lowest states are too close to rank with confidence.", "The gap depends on the order: in r²SCAN+U and on the same k-points, another state, with opposed spins and no net moment, has a gap that is 0.09 eV wider."]}, "run_times": {"this_calculation": ["r²SCAN single point with force-theorem magnetic anisotropy, stopped by an error (8 atoms, 5×5×5 k-mesh, spin-polarised): 34 s on 16 vCPUs (Intel Xeon).", "r²SCAN single point (8 atoms, 5×5×5 k-mesh, spin-polarised): 46 s on 4 vCPUs (Intel Xeon).", "pymatgen, Ewald sums of magnetic dipoles: 1 s on 4 vCPUs (AMD EPYC).", "Together these used 12 vCPU-minutes."]}}